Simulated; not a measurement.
{"material": "CaGe on 6H-SiC(0001)", "family": "contacts to silicon carbide", "design": {"semiconductor": "6H-SiC", "face": "(0001)", "contact": "CaGe"}, "name": "CaGe on 6H-SiC(0001)", "semiconductor": "6H-SiC", "semiconductor_face": "(0001)", "contact": "CaGe", "contact_structure": "CrB type", "contact_space_group": "Cmcm", "spin": "none, so any magnetic order is left out", "terminating_element": null, "segregated_element": null, "method": "Periodic cells of alternating semiconductor and contact, each with two interfaces and its own orientation of the contact, which takes the strain. The learned potential PET-MAD chose each cell's endings and arrangement. Our DFT code then relaxed all but the semiconductor's middle in r²SCAN (PAW, 480 eV). A barrier joins r²SCAN's Fermi level to the bulk's HSE06 band edges through the electrostatic potential in that middle, with spin–orbit coupling in the valence edge. It is the named face's, and the interface energy is the mean of that face's and the opposite one's. The interface energy is against the bulk semiconductor and the strained contact, whose strain energy is the learned potential's, at the chemical potentials given, which are in the middle of any range that is left free, and against the pure element for any added atoms. That with no reservoir has each cell at the potentials that favour it least, of those that the two crystals allow. A relaxation has settled once its forces are under 0.12 eV/Å and the next step promises under 0.03 eV, or once they are under 0.35 eV/Å and two steps have gained under 0.03 eV.", "check_against_measurements": {"summary": "This method failed its comparison with measurements on such contacts. Against 8 published barriers of cleanly laid or reacted contacts on bare 6H-SiC, it was 0.39 eV off (root mean square), and 0.18 eV too high on average. Seven more, on oxygen-covered 3C-SiC, were 0.71 eV too low. Over all 15, the difference between two contacts was 0.51 eV off, which is worse than the 0.41 eV of predicting none, and had the right sign in only 12 of 23 pairs that differ by 0.2 eV or more. Most compounds, and interface energies, are unchecked. The calculated gaps are 0.11 to 0.14 eV under the measured ones in Hara's thesis (Kyoto University). So these values are this method's, and aren't known to be a real contact's.", "properties": {}}, "notes": ["on this polar face the barrier is rough, as the potential's slope in the semiconductor's middle is followed in a straight line to the face", "every interface is clean and at 0 K; the search lets the outer 3 to 4 Å of each crystal mix, which for a reactive metal can take up most or all of the contact, as that may be only 11 Å thick", "the search is short and can miss the lowest arrangement, and the barriers have no image lowering or band bending", "the k-mesh is shifted to leave out the zone's centre, so states at a band's very edge aren't sampled; a negative barrier means that the Fermi level lies in the band, and its size is rough", "VASP supplied the band edges' small steps from the k-mesh to the true extrema, and the spin–orbit shift", "the search could add or remove outer atoms, so the element that meets the contact needn't be the one that usually ends this face"], "electron_barrier_eV": 0.49, "hole_barrier_eV": 2.42, "hse06_band_gap_eV": 2.91, "interface_energy_J_per_m2": 1.95, "interface_energy_with_no_reservoir_J_per_m2": 2.41, "values_are": "means over the cells", "cells_without_a_result": 0, "barrier_standard_error_eV": 0.19, "barrier_standard_error_is": "from the 0.27 eV by which such a contact's cells usually scatter", "chemical_potentials_against_the_elements_eV": {"Si": -0.36, "C": -0.36, "Ca": -0.76, "Ge": -0.76}, "cells": [{"contact_face": "(010)", "contact_strains_percent": [1.2, -0.2], "area_angstrom2": 73.8, "formula": "C72Ca24Ge18Si78", "electron_barrier_eV": 0.48, "hole_barrier_eV": 2.42, "interface_energy_J_per_m2": 1.88, "rough_electron_barrier_at_the_opposite_face_eV": 2.63, "k_mesh": [4, 4, 1], "largest_force_eV_per_angstrom": 0.117, "relaxation_settled": true, "thickest_mixed_layer_angstrom": 0.1, "contact_atoms": 42, "contact_atoms_over_3.6_angstrom_from_the_semiconductors": 27, "structure_from_the_learned_potential": {"lattice_angstrom": [[9.23, 0.0, 0.0], [-4.615, 7.993, 0.0], [-0.916, -2.356, 36.723]], "species": ["Ge", "Ge", "Ge", "Ge", "Ca", "Ca", "Ca", "Ca", "Ca", "Ca", "Ca", "Ca", "Si", "Si", "Si", "Si", "C", "C", "C", "C", "C", "C", "C", "C", "C", "Si", "Si", "Si", "Si", "Si", "Si", "Si", "Si", "Si", "C", "C", "C", "C", "C", "C", "C", "C", "C", "Si", "Si", "Si", "Si", "Si", "Si", "Si", "Si", "Si", "C", "C", "C", "C", "C", "C", "C", "C", "C", "Si", "Si", "Si", "Si", "Si", "Si", "Si", "Si", "Si", "C", "C", "C", "C", "C", "C", "C", "C", "C", "Si", "Si", "Si", "Si", "Si", "Si", "Si", "Si", "Si", "C", "C", "C", "C", "C", "C", "C", "C", "C", "Si", "Si", "Si", "Si", "Si", "Si", "Si", "Si", "Si", "C", "C", "C", "C", "C", "C", "C", "C", "C", "Si", "Si", "Si", "Si", "Si", "Si", "Si", "Si", "Si", "C", "C", "C", "C", "C", "C", "C", "C", "C", "Si", "Si", "Si", "Si", "Si", "Si", "Si", "Si", "Si", "C", "C", "C", "C", "C", "C", "C", "C", "C", "Si", "Si", "Si", "Si", "Si", "Si", "Si", "Si", "Si", "Si", "Si", "Ge", "Ge", "Ca", "Ca", "Ca", "Ca", "Ca", "Ca", "Ca", "Ca", "Ge", "Ge", "Ge", "Ge", "Ge", "Ge", "Ge", "Ge", "Ca", "Ca", "Ca", "Ca", "Ca", "Ca", "Ca", "Ca", "Ge", "Ge", "Ge", "Ge"], "cartesian_positions_angstrom": [[-2.581, 7.473, -13.395], [5.604, 1.536, -13.378], [-0.156, 3.508, -13.369], [3.194, 5.505, -13.376], [8.443, 0.509, -12.96], [2.796, 2.485, -12.621], [0.219, 6.534, -12.638], [6.123, 4.496, -12.527], [-3.306, 7.448, -10.113], [6.554, 1.491, -10.062], [2.472, 5.905, -9.923], [0.487, 3.143, -9.88], [-2.001, 4.592, -9.792], [-0.243, 7.392, -9.787], [3.439, 1.698, -9.744], [4.864, 4.131, -9.734], [1.546, 4.442, -7.944], [-1.562, 4.45, -7.923], [-0.018, 7.123, -7.909], [0.001, 1.777, -7.902], [3.076, 7.098, -7.882], [3.095, 1.775, -7.864], [4.614, 4.42, -7.858], [-3.093, 7.117, -7.768], [6.161, 1.766, -7.75], [9.209, 0.009, -7.29], [0.018, 5.324, -7.324], [7.693, 2.633, -7.27], [6.179, 0.006, -7.262], [-3.093, 5.376, -7.246], [-1.58, 7.978, -7.238], [1.534, 2.673, -7.265], [4.657, 2.632, -7.216], [3.058, 5.328, -7.239], [-0.013, 0.009, -5.331], [7.705, 2.679, -5.34], [6.149, 5.317, -5.332], [-1.53, 8.0, -5.327], [1.544, 2.664, -5.349], [-0.008, 5.331, -5.386], [1.533, 7.975, -5.332], [4.606, 2.668, -5.315], [3.079, 5.322, -5.337], [3.078, 7.108, -4.732], [6.16, 1.772, -4.743], [4.615, 4.436, -4.718], [-3.086, 7.11, -4.742], [-0.0, 1.775, -4.735], [-1.538, 4.441, -4.733], [-0.0, 7.102, -4.731], [3.077, 1.777, -4.72], [1.532, 4.441, -4.742], [3.077, 7.105, -2.831], [6.153, 1.776, -2.831], [4.615, 4.441, -2.831], [-3.077, 7.105, -2.831], [0.0, 1.776, -2.831], [-1.538, 4.441, -2.831], [0.0, 7.105, -2.831], [3.077, 1.776, -2.831], [1.538, 4.441, -2.831], [1.538, 6.217, -2.204], [4.615, 0.888, -2.204], [3.077, 3.553, -2.204], [4.615, 6.217, -2.204], [7.692, 0.888, -2.204], [6.153, 3.553, -2.204], [-1.538, 6.217, -2.204], [1.538, 0.888, -2.204], [0.0, 3.553, -2.204], [1.538, 6.217, -0.317], [4.615, 0.888, -0.317], [3.077, 3.553, -0.317], [4.615, 6.217, -0.317], [7.692, 0.888, -0.317], [6.153, 3.553, -0.317], [-1.538, 6.217, -0.317], [1.538, 0.888, -0.317], [0.0, 3.553, -0.317], [0.0, 0.0, 0.314], [7.692, 2.664, 0.314], [6.153, 5.329, 0.314], [-1.538, 7.993, 0.314], [1.538, 2.664, 0.314], [0.0, 5.329, 0.314], [1.538, 7.993, 0.314], [4.615, 2.664, 0.314], [3.077, 5.329, 0.314], [0.0, 0.0, 2.206], [7.692, 2.664, 2.206], [6.153, 5.329, 2.206], [-1.538, 7.993, 2.206], [1.538, 2.664, 2.206], [0.0, 5.329, 2.206], [1.538, 7.993, 2.206], [4.615, 2.664, 2.206], [3.077, 5.329, 2.206], [1.538, 6.217, 2.831], [4.615, 0.888, 2.831], [3.077, 3.553, 2.831], [4.615, 6.217, 2.831], [7.692, 0.888, 2.831], [6.153, 3.553, 2.831], [-1.538, 6.217, 2.831], [1.538, 0.888, 2.831], [0.0, 3.553, 2.831], [1.535, 6.22, 4.732], [4.616, 0.885, 4.732], [3.071, 3.55, 4.73], [4.616, 6.216, 4.728], [7.689, 0.887, 4.726], [6.152, 3.555, 4.728], [-1.539, 6.217, 4.719], [1.544, 0.896, 4.721], [0.009, 3.555, 4.721], [3.078, 7.102, 5.348], [6.15, 1.78, 5.348], [4.602, 4.434, 5.345], [-3.073, 7.117, 5.331], [-0.001, 1.776, 5.333], [-1.526, 4.439, 5.331], [-0.011, 7.1, 5.356], [3.085, 1.774, 5.356], [1.54, 4.45, 5.357], [-1.518, 4.437, 7.22], [-3.072, 7.127, 7.22], [-0.001, 1.777, 7.22], [4.595, 4.43, 7.251], [3.093, 1.774, 7.272], [1.543, 4.458, 7.272], [3.08, 7.103, 7.251], [-0.022, 7.094, 7.268], [6.151, 1.783, 7.252], [6.156, 5.332, 7.746], [1.535, 2.664, 7.829], [1.523, 7.986, 7.835], [0.005, 0.01, 7.848], [-1.528, 2.667, 7.848], [-0.001, 5.323, 7.909], [-1.545, 7.998, 7.908], [4.626, 2.662, 7.908], [3.079, 5.342, 7.908], [6.152, 5.327, 9.569], [1.53, 2.662, 9.681], [1.502, 7.974, 9.69], [-1.521, 2.675, 9.765], [0.017, 0.01, 9.765], [-0.001, 5.309, 9.898], [-1.558, 8.004, 9.896], [3.092, 5.362, 9.919], [4.649, 2.663, 9.924], [-3.099, 7.011, 10.333], [-1.63, 4.469, 10.335], [0.03, 1.794, 10.438], [4.702, 4.494, 10.416], [1.57, 4.357, 10.459], [3.016, 1.849, 10.46], [3.051, 7.227, 10.387], [6.244, 1.695, 10.386], [0.019, 7.119, 10.505], [6.047, 5.292, 12.365], [2.221, 3.077, 12.555], [7.294, 0.671, 12.49], [0.297, 7.296, 12.878], [5.014, 2.406, 13.154], [3.038, 5.835, 13.166], [1.889, 0.19, 13.198], [-0.438, 4.263, 13.202], [8.035, 1.113, 15.59], [0.053, 7.163, 15.721], [5.832, 5.167, 15.675], [2.323, 3.137, 15.689], [2.935, 6.143, 16.299], [5.229, 2.173, 16.302], [1.735, 0.148, 16.284], [-0.565, 4.128, 16.284], [1.182, 5.136, 17.934], [3.48, 1.158, 17.944], [4.648, 7.143, 17.946], [6.95, 3.157, 17.955], [6.381, 0.162, 18.597], [4.064, 4.15, 18.593], [0.589, 2.144, 18.588], [-1.701, 6.152, 18.607], [1.138, 5.13, 21.05], [3.496, 1.162, 21.104], [4.678, 7.163, 21.051], [6.932, 3.132, 21.105], [6.39, 0.158, 21.681], [4.035, 4.137, 21.672], [0.6, 2.147, 21.676], [-1.707, 6.144, 21.738]]}, "structure_relaxed_in_r2scan": {"lattice_angstrom": [[9.23, 0.0, 0.0], [-4.615, 7.993, 0.0], [-0.849, -2.443, 36.659]], "species": ["Ge", "Ge", "Ge", "Ge", "Ca", "Ca", "Ca", "Ca", "Ca", "Ca", "Ca", "Ca", "Si", "Si", "Si", "Si", "C", "C", "C", "C", "C", "C", "C", "C", "C", "Si", "Si", "Si", "Si", "Si", "Si", "Si", "Si", "Si", "C", "C", "C", "C", "C", "C", "C", "C", "C", "Si", "Si", "Si", "Si", "Si", "Si", "Si", "Si", "Si", "C", "C", "C", "C", "C", "C", "C", "C", "C", "Si", "Si", "Si", "Si", "Si", "Si", "Si", "Si", "Si", "C", "C", "C", "C", "C", "C", "C", "C", "C", "Si", "Si", "Si", "Si", "Si", "Si", "Si", "Si", "Si", "C", "C", "C", "C", "C", "C", "C", "C", "C", "Si", "Si", "Si", "Si", "Si", "Si", "Si", "Si", "Si", "C", "C", "C", "C", "C", "C", "C", "C", "C", "Si", "Si", "Si", "Si", "Si", "Si", "Si", "Si", "Si", "C", "C", "C", "C", "C", "C", "C", "C", "C", "Si", "Si", "Si", "Si", "Si", "Si", "Si", "Si", "Si", "C", "C", "C", "C", "C", "C", "C", "C", "C", "Si", "Si", "Si", "Si", "Si", "Si", "Si", "Si", "Si", "Si", "Si", "Ge", "Ge", "Ca", "Ca", "Ca", "Ca", "Ca", "Ca", "Ca", "Ca", "Ge", "Ge", "Ge", "Ge", "Ge", "Ge", "Ge", "Ge", "Ca", "Ca", "Ca", "Ca", "Ca", "Ca", "Ca", "Ca", "Ge", "Ge", "Ge", "Ge"], "cartesian_positions_angstrom": [[-2.611, 7.573, -13.392], [5.585, 1.598, -13.397], [-0.15, 3.63, -13.389], [3.147, 5.549, -13.405], [8.417, 0.596, -12.96], [2.803, 2.554, -12.554], [0.185, 6.623, -12.617], [6.108, 4.576, -12.466], [-3.568, 7.531, -9.972], [6.466, 1.523, -10.055], [2.363, 5.904, -9.888], [0.449, 3.181, -9.829], [-1.981, 4.678, -9.773], [-0.356, 7.323, -9.758], [3.308, 1.669, -9.73], [4.84, 4.294, -9.747], [1.551, 4.438, -7.939], [-1.551, 4.449, -7.921], [-0.018, 7.115, -7.9], [0.007, 1.759, -7.907], [3.091, 7.102, -7.896], [3.094, 1.77, -7.856], [4.624, 4.422, -7.86], [-3.078, 7.105, -7.748], [6.154, 1.771, -7.772], [9.213, 0.005, -7.251], [0.026, 5.319, -7.301], [7.697, 2.629, -7.278], [6.185, 0.004, -7.271], [-3.08, 5.357, -7.222], [-1.566, 7.978, -7.211], [1.543, 2.668, -7.256], [4.653, 2.64, -7.218], [3.072, 5.323, -7.239], [-0.011, 0.008, -5.327], [7.702, 2.673, -5.351], [6.154, 5.316, -5.326], [-1.529, 7.999, -5.319], [1.543, 2.664, -5.349], [-0.006, 5.332, -5.375], [1.537, 7.978, -5.346], [4.607, 2.668, -5.323], [3.079, 5.324, -5.34], [3.076, 7.104, -4.728], [6.157, 1.773, -4.742], [4.617, 4.437, -4.717], [-3.082, 7.106, -4.732], [-0.0, 1.779, -4.731], [-1.535, 4.438, -4.73], [0.004, 7.104, -4.728], [3.079, 1.778, -4.718], [1.533, 4.441, -4.738], [3.077, 7.105, -2.831], [6.153, 1.776, -2.831], [4.615, 4.441, -2.831], [-3.077, 7.105, -2.831], [0.0, 1.776, -2.831], [-1.538, 4.441, -2.831], [0.0, 7.105, -2.831], [3.077, 1.776, -2.831], [1.538, 4.441, -2.831], [1.538, 6.217, -2.204], [4.615, 0.888, -2.204], [3.077, 3.553, -2.204], [4.615, 6.217, -2.204], [7.692, 0.888, -2.204], [6.153, 3.553, -2.204], [-1.538, 6.217, -2.204], [1.538, 0.888, -2.204], [0.0, 3.553, -2.204], [1.538, 6.217, -0.317], [4.615, 0.888, -0.317], [3.077, 3.553, -0.317], [4.615, 6.217, -0.317], [7.692, 0.888, -0.317], [6.153, 3.553, -0.317], [-1.538, 6.217, -0.317], [1.538, 0.888, -0.317], [0.0, 3.553, -0.317], [0.0, 0.0, 0.314], [7.692, 2.664, 0.314], [6.153, 5.329, 0.314], [-1.538, 7.993, 0.314], [1.538, 2.664, 0.314], [0.0, 5.329, 0.314], [1.538, 7.993, 0.314], [4.615, 2.664, 0.314], [3.077, 5.329, 0.314], [0.0, 0.0, 2.206], [7.692, 2.664, 2.206], [6.153, 5.329, 2.206], [-1.538, 7.993, 2.206], [1.538, 2.664, 2.206], [0.0, 5.329, 2.206], [1.538, 7.993, 2.206], [4.615, 2.664, 2.206], [3.077, 5.329, 2.206], [1.538, 6.217, 2.831], [4.615, 0.888, 2.831], [3.077, 3.553, 2.831], [4.615, 6.217, 2.831], [7.692, 0.888, 2.831], [6.153, 3.553, 2.831], [-1.538, 6.217, 2.831], [1.538, 0.888, 2.831], [0.0, 3.553, 2.831], [1.534, 6.217, 4.738], [4.614, 0.886, 4.737], [3.072, 3.549, 4.734], [4.615, 6.216, 4.731], [7.687, 0.885, 4.729], [6.151, 3.554, 4.732], [-1.538, 6.218, 4.718], [1.542, 0.894, 4.724], [0.008, 3.554, 4.724], [3.075, 7.101, 5.35], [6.15, 1.778, 5.349], [4.602, 4.435, 5.346], [-3.069, 7.116, 5.328], [-0.003, 1.776, 5.331], [-1.526, 4.443, 5.327], [-0.011, 7.101, 5.358], [3.08, 1.774, 5.36], [1.539, 4.446, 5.361], [-1.523, 4.443, 7.21], [-3.067, 7.122, 7.211], [-0.006, 1.772, 7.217], [4.592, 4.427, 7.249], [3.079, 1.775, 7.279], [1.54, 4.448, 7.28], [3.071, 7.098, 7.252], [-0.02, 7.094, 7.276], [6.144, 1.78, 7.25], [6.151, 5.33, 7.754], [1.519, 2.656, 7.86], [1.524, 7.989, 7.858], [0.008, -0.002, 7.837], [-1.534, 2.674, 7.836], [-0.003, 5.318, 7.918], [-1.548, 7.998, 7.918], [4.619, 2.66, 7.916], [3.077, 5.337, 7.916], [6.146, 5.328, 9.572], [1.501, 2.646, 9.73], [1.515, 7.985, 9.718], [-1.53, 2.693, 9.728], [0.027, -0.003, 9.73], [0.001, 5.318, 9.9], [-1.549, 8.005, 9.902], [3.088, 5.357, 9.908], [4.64, 2.667, 9.905], [-3.096, 7.01, 10.339], [-1.633, 4.474, 10.339], [-0.04, 1.756, 10.432], [4.699, 4.492, 10.444], [1.568, 4.362, 10.482], [3.021, 1.846, 10.48], [3.072, 7.222, 10.391], [6.248, 1.722, 10.392], [0.032, 7.126, 10.53], [6.098, 5.29, 12.332], [2.304, 3.114, 12.569], [7.763, 0.932, 12.432], [0.216, 7.225, 12.892], [5.113, 2.332, 13.143], [3.035, 5.939, 13.162], [1.84, 0.19, 13.172], [-0.452, 4.165, 13.164], [8.079, 1.116, 15.57], [0.077, 7.155, 15.671], [5.884, 5.171, 15.602], [2.366, 3.142, 15.66], [2.967, 6.146, 16.295], [5.263, 2.169, 16.293], [1.784, 0.142, 16.289], [-0.529, 4.133, 16.282], [1.222, 5.13, 17.908], [3.52, 1.169, 17.928], [4.68, 7.142, 17.91], [6.982, 3.151, 17.923], [6.416, 0.156, 18.542], [4.106, 4.148, 18.546], [0.622, 2.138, 18.516], [-1.664, 6.149, 18.547], [1.174, 5.117, 20.973], [3.539, 1.162, 21.041], [4.727, 7.175, 20.985], [6.969, 3.131, 21.036], [6.442, 0.159, 21.64], [4.072, 4.14, 21.632], [0.642, 2.149, 21.553], [-1.669, 6.145, 21.677]]}}, {"contact_face": "(111)", "contact_strains_percent": [1.9, -5.2], "area_angstrom2": 65.6, "formula": "C72Ca19Ge17Si72", "electron_barrier_eV": 0.49, "hole_barrier_eV": 2.42, "interface_energy_J_per_m2": 2.02, "rough_electron_barrier_at_the_opposite_face_eV": 2.71, "k_mesh": [4, 4, 1], "largest_force_eV_per_angstrom": 0.111, "relaxation_settled": true, "thickest_mixed_layer_angstrom": 0.0, "contact_atoms": 36, "contact_atoms_over_3.6_angstrom_from_the_semiconductors": 24, "structure_from_the_learned_potential": {"lattice_angstrom": [[-6.153, 0.0, 0.0], [3.077, -10.658, 0.0], [-1.687, -1.689, 37.162]], "species": ["Ca", "Ca", "Ge", "Ge", "Ge", "Ca", "Ca", "Ca", "Ca", "C", "C", "C", "C", "C", "C", "C", "C", "Si", "Si", "Si", "Si", "Si", "Si", "Si", "Si", "C", "C", "C", "C", "C", "C", "C", "C", "Si", "Si", "Si", "Si", "Si", "Si", "Si", "Si", "C", "C", "C", "C", "C", "C", "C", "C", "Si", "Si", "Si", "Si", "Si", "Si", "Si", "Si", "C", "C", "C", "C", "C", "C", "C", "C", "Si", "Si", "Si", "Si", "Si", "Si", "Si", "Si", "C", "C", "C", "C", "C", "C", "C", "C", "Si", "Si", "Si", "Si", "Si", "Si", "Si", "Si", "C", "C", "C", "C", "C", "C", "C", "C", "Si", "Si", "Si", "Si", "Si", "Si", "Si", "Si", "C", "C", "C", "C", "C", "C", "C", "C", "Si", "Si", "Si", "Si", "Si", "Si", "Si", "Si", "C", "C", "C", "C", "C", "C", "C", "C", "Si", "Si", "Si", "Si", "Si", "Si", "Si", "Si", "C", "C", "C", "C", "C", "C", "C", "C", "Si", "Si", "Si", "Si", "Si", "Si", "Si", "Si", "Ge", "Ge", "Ca", "Ge", "Ge", "Ca", "Ca", "Ca", "Ge", "Ca", "Ca", "Ca", "Ge", "Ge", "Ge", "Ge", "Ge", "Ca", "Ca", "Ca", "Ca", "Ge", "Ge", "Ge", "Ge", "Ca", "Ca"], "cartesian_positions_angstrom": [[-1.637, -9.002, -14.989], [-3.187, -3.721, -15.0], [1.472, -9.668, -14.631], [-0.097, -4.274, -14.553], [-4.37, -4.308, -12.456], [-1.557, -6.035, -12.399], [-3.451, -0.212, -12.251], [-1.25, -2.654, -12.146], [1.594, -8.029, -12.111], [-0.013, -7.094, -10.423], [-3.053, -7.099, -10.414], [-4.624, -4.432, -10.431], [-3.045, -1.776, -10.412], [-1.53, -4.451, -10.396], [-1.542, -9.798, -10.393], [-0.004, -1.79, -10.32], [1.501, -9.754, -10.398], [1.54, -6.23, -9.821], [-3.057, -8.907, -9.842], [-3.051, -3.534, -9.818], [-0.04, -8.88, -9.807], [-1.526, -0.85, -9.793], [-0.008, -3.557, -9.766], [-1.533, -6.226, -9.731], [-4.631, -0.919, -9.791], [1.542, -6.212, -7.884], [-3.084, -3.555, -7.882], [0.007, -3.569, -7.853], [-3.078, -8.885, -7.879], [-1.541, -0.888, -7.852], [-0.009, -8.876, -7.86], [-1.537, -6.218, -7.834], [-4.608, -0.891, -7.852], [1.538, -7.998, -7.27], [-1.539, -2.665, -7.259], [-3.08, -5.326, -7.251], [0.008, -5.338, -7.237], [3.077, -10.659, -7.256], [0.002, -10.654, -7.252], [-1.547, -8.003, -7.247], [-4.613, -2.663, -7.248], [-1.541, -7.996, -5.338], [-3.078, -5.327, -5.343], [-4.614, -2.668, -5.34], [1.538, -7.99, -5.35], [0.002, -5.332, -5.334], [-1.54, -2.668, -5.346], [-3.078, 0.001, -5.338], [0.003, -0.0, -5.342], [-3.08, -8.884, -4.732], [1.541, -6.219, -4.728], [-0.0, -3.553, -4.729], [0.002, -8.882, -4.732], [-1.54, -6.22, -4.729], [-3.077, -3.553, -4.728], [-4.614, -0.889, -4.73], [-1.537, -0.888, -4.734], [-3.077, -8.882, -2.831], [1.538, -6.217, -2.831], [0.0, -3.553, -2.831], [0.0, -8.882, -2.831], [-1.538, -6.217, -2.831], [-3.077, -3.553, -2.831], [-4.615, -0.888, -2.831], [-1.538, -0.888, -2.831], [1.538, -9.77, -2.204], [0.0, -7.105, -2.204], [-1.538, -4.441, -2.204], [-1.538, -9.77, -2.204], [-3.077, -7.105, -2.204], [-4.615, -4.441, -2.204], [0.0, -1.776, -2.204], [-3.077, -1.776, -2.204], [1.538, -9.77, -0.317], [0.0, -7.105, -0.317], [-1.538, -4.441, -0.317], [-1.538, -9.77, -0.317], [-3.077, -7.105, -0.317], [-4.615, -4.441, -0.317], [0.0, -1.776, -0.317], [-3.077, -1.776, -0.317], [-1.538, -7.993, 0.314], [-3.077, -5.329, 0.314], [-4.615, -2.664, 0.314], [1.538, -7.993, 0.314], [0.0, -5.329, 0.314], [-1.538, -2.664, 0.314], [-3.077, 0.0, 0.314], [0.0, 0.0, 0.314], [-1.538, -7.993, 2.206], [-3.077, -5.329, 2.206], [-4.615, -2.664, 2.206], [1.538, -7.993, 2.206], [0.0, -5.329, 2.206], [-1.538, -2.664, 2.206], [-3.077, 0.0, 2.206], [0.0, 0.0, 2.206], [1.538, -9.77, 2.831], [0.0, -7.105, 2.831], [-1.538, -4.441, 2.831], [-1.538, -9.77, 2.831], [-3.077, -7.105, 2.831], [-4.615, -4.441, 2.831], [0.0, -1.776, 2.831], [-3.077, -1.776, 2.831], [1.54, -9.765, 4.731], [-0.003, -7.102, 4.712], [-1.536, -4.44, 4.73], [-1.54, -9.768, 4.733], [-3.078, -7.112, 4.73], [-4.615, -4.441, 4.726], [-0.0, -1.78, 4.713], [-3.076, -1.775, 4.725], [-3.076, -8.884, 5.37], [1.532, -6.224, 5.338], [0.004, -3.55, 5.349], [-0.001, -8.866, 5.343], [-1.538, -6.223, 5.344], [-3.076, -3.55, 5.344], [-4.626, -0.894, 5.338], [-1.528, -0.889, 5.334], [-1.519, -0.887, 7.226], [1.52, -6.229, 7.225], [0.003, -8.859, 7.237], [-4.631, -0.896, 7.235], [-3.073, -3.545, 7.239], [-1.541, -6.222, 7.241], [0.01, -3.546, 7.254], [-3.073, -8.882, 7.295], [-0.001, -10.654, 7.758], [-3.1, -5.338, 7.81], [-1.531, -2.659, 7.858], [-0.003, -5.324, 7.861], [-4.601, -2.665, 7.884], [-6.15, -0.0, 7.907], [-1.534, -7.989, 7.903], [1.54, -7.988, 7.909], [-0.005, -10.65, 9.586], [-3.133, -5.367, 9.665], [-0.013, -5.296, 9.758], [-1.531, -2.651, 9.776], [1.543, -7.997, 9.848], [-4.564, -2.672, 9.847], [-1.525, -7.985, 9.874], [-6.146, 0.0, 9.894], [-1.623, -0.858, 10.345], [-1.573, -6.147, 10.324], [0.02, -8.952, 10.357], [-4.523, -0.863, 10.374], [-3.012, -3.647, 10.368], [0.008, -3.529, 10.44], [1.498, -6.196, 10.452], [-3.073, -8.846, 10.604], [0.016, -10.481, 12.423], [-2.194, -4.967, 12.419], [-0.068, -0.162, 12.915], [-0.03, -3.583, 12.867], [1.455, -5.805, 12.945], [-1.397, -7.768, 13.182], [-3.372, -2.593, 13.512], [-1.044, -4.599, 15.572], [-2.681, -9.423, 15.493], [0.349, -10.022, 15.638], [0.373, -1.594, 16.49], [1.894, -6.895, 16.082], [-1.206, -7.507, 16.432], [-2.674, -2.148, 16.643], [-4.084, -4.04, 15.917], [0.145, -8.604, 18.394], [-1.372, -3.262, 18.529], [-4.484, -3.892, 18.772], [-2.942, -9.193, 18.551], [-3.04, -0.779, 19.407], [-1.537, -6.152, 19.295], [1.563, -6.767, 19.472], [0.054, -1.39, 19.546], [-3.23, -7.878, 21.44], [-4.796, -2.5, 21.531], [-1.688, -3.14, 21.569], [-0.197, -8.449, 21.544]]}, "structure_relaxed_in_r2scan": {"lattice_angstrom": [[-6.153, 0.0, 0.0], [3.077, -10.658, 0.0], [-1.557, -1.698, 37.194]], "species": ["Ca", "Ca", "Ge", "Ge", "Ge", "Ca", "Ca", "Ca", "Ca", "C", "C", "C", "C", "C", "C", "C", "C", "Si", "Si", "Si", "Si", "Si", "Si", "Si", "Si", "C", "C", "C", "C", "C", "C", "C", "C", "Si", "Si", "Si", "Si", "Si", "Si", "Si", "Si", "C", "C", "C", "C", "C", "C", "C", "C", "Si", "Si", "Si", "Si", "Si", "Si", "Si", "Si", "C", "C", "C", "C", "C", "C", "C", "C", "Si", "Si", "Si", "Si", "Si", "Si", "Si", "Si", "C", "C", "C", "C", "C", "C", "C", "C", "Si", "Si", "Si", "Si", "Si", "Si", "Si", "Si", "C", "C", "C", "C", "C", "C", "C", "C", "Si", "Si", "Si", "Si", "Si", "Si", "Si", "Si", "C", "C", "C", "C", "C", "C", "C", "C", "Si", "Si", "Si", "Si", "Si", "Si", "Si", "Si", "C", "C", "C", "C", "C", "C", "C", "C", "Si", "Si", "Si", "Si", "Si", "Si", "Si", "Si", "C", "C", "C", "C", "C", "C", "C", "C", "Si", "Si", "Si", "Si", "Si", "Si", "Si", "Si", "Ge", "Ge", "Ca", "Ge", "Ge", "Ca", "Ca", "Ca", "Ge", "Ca", "Ca", "Ca", "Ge", "Ge", "Ge", "Ge", "Ge", "Ca", "Ca", "Ca", "Ca", "Ge", "Ge", "Ge", "Ge", "Ca", "Ca"], "cartesian_positions_angstrom": [[-1.763, -8.981, -14.967], [-3.346, -3.704, -14.946], [1.33, -9.572, -14.703], [-0.24, -4.235, -14.658], [-4.285, -4.315, -12.293], [-1.467, -6.08, -12.371], [-3.344, -0.106, -12.169], [-1.311, -2.688, -12.094], [1.655, -8.03, -12.091], [0.001, -7.086, -10.429], [-3.042, -7.089, -10.405], [-4.61, -4.435, -10.372], [-3.045, -1.782, -10.415], [-1.525, -4.457, -10.399], [-1.539, -9.789, -10.395], [0.007, -1.796, -10.339], [1.511, -9.756, -10.417], [1.549, -6.23, -9.79], [-3.048, -8.909, -9.819], [-3.038, -3.535, -9.77], [-0.032, -8.868, -9.792], [-1.511, -0.848, -9.787], [0.002, -3.557, -9.745], [-1.523, -6.222, -9.714], [-4.63, -0.917, -9.796], [1.542, -6.213, -7.877], [-3.076, -3.556, -7.869], [0.007, -3.565, -7.851], [-3.079, -8.881, -7.884], [-1.534, -0.886, -7.866], [-0.003, -8.875, -7.869], [-1.533, -6.219, -7.837], [-4.604, -0.892, -7.871], [1.54, -7.995, -7.261], [-1.535, -2.66, -7.249], [-3.078, -5.327, -7.243], [0.009, -5.334, -7.233], [3.083, -10.654, -7.26], [0.004, -10.652, -7.257], [-1.542, -8.003, -7.246], [-4.609, -2.66, -7.246], [-1.54, -7.993, -5.341], [-3.076, -5.327, -5.341], [-4.612, -2.662, -5.341], [1.54, -7.99, -5.348], [0.003, -5.329, -5.335], [-1.537, -2.663, -5.344], [-3.074, 0.003, -5.345], [0.003, 0.002, -5.347], [-3.078, -8.881, -4.731], [1.54, -6.219, -4.727], [0.002, -3.551, -4.728], [0.002, -8.88, -4.732], [-1.538, -6.218, -4.728], [-3.075, -3.552, -4.728], [-4.613, -0.885, -4.731], [-1.536, -0.886, -4.732], [-3.077, -8.882, -2.831], [1.538, -6.217, -2.831], [0.0, -3.553, -2.831], [0.0, -8.882, -2.831], [-1.538, -6.217, -2.831], [-3.077, -3.553, -2.831], [-4.615, -0.888, -2.831], [-1.538, -0.888, -2.831], [1.538, -9.77, -2.204], [0.0, -7.105, -2.204], [-1.538, -4.441, -2.204], [-1.538, -9.77, -2.204], [-3.077, -7.105, -2.204], [-4.615, -4.441, -2.204], [0.0, -1.776, -2.204], [-3.077, -1.776, -2.204], [1.538, -9.77, -0.317], [0.0, -7.105, -0.317], [-1.538, -4.441, -0.317], [-1.538, -9.77, -0.317], [-3.077, -7.105, -0.317], [-4.615, -4.441, -0.317], [0.0, -1.776, -0.317], [-3.077, -1.776, -0.317], [-1.538, -7.993, 0.314], [-3.077, -5.329, 0.314], [-4.615, -2.664, 0.314], [1.538, -7.993, 0.314], [0.0, -5.329, 0.314], [-1.538, -2.664, 0.314], [-3.077, 0.0, 0.314], [0.0, 0.0, 0.314], [-1.538, -7.993, 2.206], [-3.077, -5.329, 2.206], [-4.615, -2.664, 2.206], [1.538, -7.993, 2.206], [0.0, -5.329, 2.206], [-1.538, -2.664, 2.206], [-3.077, 0.0, 2.206], [0.0, 0.0, 2.206], [1.538, -9.77, 2.831], [0.0, -7.105, 2.831], [-1.538, -4.441, 2.831], [-1.538, -9.77, 2.831], [-3.077, -7.105, 2.831], [-4.615, -4.441, 2.831], [0.0, -1.776, 2.831], [-3.077, -1.776, 2.831], [1.54, -9.766, 4.737], [-0.005, -7.103, 4.716], [-1.537, -4.442, 4.734], [-1.54, -9.769, 4.738], [-3.08, -7.111, 4.734], [-4.614, -4.443, 4.731], [-0.001, -1.781, 4.717], [-3.076, -1.773, 4.732], [-3.076, -8.882, 5.369], [1.53, -6.225, 5.341], [0.003, -3.551, 5.348], [-0.002, -8.866, 5.344], [-1.541, -6.223, 5.346], [-3.077, -3.549, 5.343], [-4.627, -0.893, 5.339], [-1.527, -0.888, 5.338], [-1.521, -0.888, 7.232], [1.517, -6.23, 7.23], [-0.001, -8.86, 7.24], [-4.632, -0.897, 7.238], [-3.074, -3.551, 7.239], [-1.546, -6.224, 7.244], [0.007, -3.545, 7.255], [-3.074, -8.884, 7.299], [-0.003, -10.652, 7.765], [-3.104, -5.341, 7.824], [-1.538, -2.659, 7.866], [-0.008, -5.325, 7.859], [-4.599, -2.666, 7.885], [-6.15, -0.002, 7.916], [-1.535, -7.987, 7.912], [1.537, -7.99, 7.915], [-0.007, -10.643, 9.587], [-3.132, -5.361, 9.683], [-0.02, -5.293, 9.746], [-1.537, -2.646, 9.782], [1.539, -7.991, 9.852], [-4.566, -2.669, 9.844], [-1.524, -7.978, 9.882], [-6.144, -0.002, 9.904], [-1.628, -0.857, 10.355], [-1.568, -6.144, 10.347], [0.021, -8.947, 10.374], [-4.519, -0.866, 10.381], [-3.015, -3.636, 10.383], [0.004, -3.53, 10.421], [1.487, -6.19, 10.449], [-3.073, -8.848, 10.617], [0.032, -10.504, 12.406], [-2.171, -4.967, 12.475], [-0.063, -0.187, 12.922], [0.002, -3.556, 12.817], [1.402, -5.815, 12.933], [-1.446, -7.794, 13.188], [-3.365, -2.587, 13.584], [-1.022, -4.577, 15.603], [-2.667, -9.43, 15.511], [0.386, -10.023, 15.665], [0.392, -1.568, 16.582], [1.914, -6.864, 16.1], [-1.189, -7.512, 16.426], [-2.676, -2.135, 16.724], [-4.122, -3.989, 15.952], [0.153, -8.558, 18.398], [-1.362, -3.236, 18.577], [-4.438, -3.882, 18.84], [-2.929, -9.177, 18.582], [-3.026, -0.741, 19.431], [-1.514, -6.131, 19.337], [1.595, -6.752, 19.517], [0.079, -1.4, 19.602], [-3.256, -7.863, 21.482], [-4.776, -2.477, 21.589], [-1.703, -3.096, 21.632], [-0.228, -8.422, 21.551]]}}], "notes_on_the_results": {"notes": ["the search could add or remove atoms at the chemical potentials given, as if from a reservoir, and the interface energy includes what that gained; had the two crystals been their only source, with pure elements left over, the same cells would give 2.41 J/m², or less if those elements reacted in turn"]}, "run_times": ["structure search with the learned potential PET-MAD, 2 runs (180 to 192 atoms): 720 to 790 s each on 16 vCPUs (AMD EPYC).", "r²SCAN relaxation in our DFT code, 2 runs (180 to 192 atoms): 199 to 373 s each on 16 vCPUs (Intel Xeon).", "r²SCAN single point in our DFT code (192 atoms): 1,468 s on 16 vCPUs (Intel Xeon).", "r²SCAN single point in our DFT code (180 atoms): 369 s on 16 vCPUs (Intel Xeon)."]}